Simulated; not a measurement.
{"formula": "Ti2VAuC", "space_group": "P4/mmm", "property": "electric field gradients and quadrupole couplings", "method": {"name": "r²SCAN", "program": "dft", "known_error": "These runs use the DFT code's usual PAW data, as the ground state did."}, "notes": ["The gradients are for atoms at rest. Vzz is the tensor's principal value of largest size. A coupling is the size of eQVzz/h, for the isotope's tabulated quadrupole moment Q (Stone, IAEA, INDC(NDS)-0833, 2021).", "Spin–orbit coupling is left out, which can move the gradients at and beside Au. In our tests it moved some heavy elements' by next to nothing, and Bi's in Bi₂Se₃ by over half.", "The gradients are those of the magnetic state, whose order, uneven filling of the orbitals or slight distortion can give a site a gradient or an asymmetry that the structure's symmetry forbids. Where it makes a site's atoms differ, the largest is given. An NQR line leaves out the hyperfine field of that order, which would split it.", "The remaining notes are on the crystal's structure and ground state.", "r²SCAN can give a metal moments that are too large, or that the real one lacks, and can choose the wrong order."], "caution": "Some of these results are doubtful; see the notes after them.", "structure": {"cell": {"a": 4.186, "c": 3.986}, "sites": [["Ti", "2e", 0, 0.5, 0.5], ["V", "1a", 0, 0, 0], ["Au", "1c", 0.5, 0.5, 0], ["C", "1b", 0, 0, 0.5]], "relaxed_in": "r²SCAN", "starting_structure": "a calculated one from the Alexandria database"}, "values": {"sites": {"Ti": {"Vzz_1e21_V_per_m2": -10.8, "asymmetry": 0.01, "isotope": "49Ti", "quadrupole_coupling_size_MHz": 64.7, "highest_NQR_line_MHz": 13.9}, "V": {"Vzz_1e21_V_per_m2": -11.2, "asymmetry": 0.02, "isotope": "51V", "quadrupole_coupling_size_MHz": 14.1, "highest_NQR_line_MHz": 3.02}, "Au": {"Vzz_1e21_V_per_m2": 1.17, "asymmetry": 0.11, "Vzz_axis": "along c", "isotope": "197Au", "quadrupole_coupling_size_MHz": 15.5, "highest_NQR_line_MHz": 7.78}, "C": {"Vzz_1e21_V_per_m2": -0.61, "asymmetry": 0.11}}}, "ground_state": {"method": "r²SCAN", "program": "dft", "energy_above_hull_meV_per_atom": 0, "magnetic_order": "antiferromagnetic"}, "notes_on_the_results": {"notes": ["At Au, a coarser mesh of k-points changes the gradient by 7%.", "By Löwdin's projections in the DFT code, Au's d orbitals hold 9.51 electrons, and dxy + dx²−y² − (dxz + dyz)/2 − dz² is +0.02, with z along the axis of Vzz. These counts move charge from anions to cations, so they compare only between sites with like neighbours, and to about 0.03 electron. A positive imbalance makes Vzz more positive, but uneven p orbitals, which aren't counted, often outweigh it.", "The gradient at Au is less sure than the known error says. Those of linear gold(I) were 11 to 38% too small, and those of square-planar gold(III) up to 1.9 mm/s off, most of all where the measured one is near zero.", "At Ti, V and C, a coarser mesh of k-points may change the gradient by up to a quarter, or by 0.04 × 10²¹ V/m² where it is small."]}, "run_times": {"this_property": ["r²SCAN single point with electric field gradients (10 atoms, 2,744 k-points, spin-polarised): 3.0 min on 16 vCPUs (Intel Xeon).", "r²SCAN single point with electric field gradients on a coarser k-mesh as a check (10 atoms, 1,280 k-points, spin-polarised): 80 s on 16 vCPUs (Intel Xeon).", "r²SCAN single point (10 atoms, 700 k-points, spin-polarised): 81 s on 16 vCPUs (Intel Xeon).", "Together these used 91 vCPU-minutes."]}}